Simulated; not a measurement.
{"formula": "LiYCl4", "space_group": "I4_1/a", "property": "relaxed structure and formation energy", "method": {"name": "r²SCAN", "program": "dft", "known_error": "On oxides and halides in our tests, it missed measured formation enthalpies by 0.07 eV per atom and volumes by 1% on average. Its competing phases and elements may have used any of our builds. Put on one zero, their energies agreed within 0.13 meV per atom in nine of ten, but about one magnetic run in fifty ended in another state."}, "notes": ["A learned potential took the relaxation's first steps, and DFT finished it. No distortion of lower symmetry was looked for, except any that an order of spins or orbitals brings, so the crystal may be unstable against one.", "The hull is built from a list of measured and predicted phases of these elements, in the same method. Most of those were relaxed by a learned potential and then loosely by DFT, which in a few left the potential's cell as it was.", "In our tests the cohesive energies of 22 transition metals missed by 0.4 eV per atom on average, and a compound carries its elements' errors in proportion.", "The formation energy is relative to bcc Li, hcp Y (ferromagnetic in r²SCAN, unlike the real metal; the moments lower that metal by about 40 meV per Y atom) and Cl₂ molecules.", "The gap of a halide in r²SCAN is typically 25 to 35% too narrow, by our tests."], "values": {"formation_energy_eV_per_atom": -2.431, "energy_above_hull_meV_per_atom": 10, "cohesive_energy_eV_per_atom": 4.25, "band_gap_eV": 5.0, "gap_is_direct": false, "least_direct_gap_eV": 5.03, "density_g_per_cm3": 2.92, "volume_Å3_per_atom": 22.54, "magnetic_order": "none", "dimensions_of_bonding": 3, "is_polar": false, "nearest_neighbours_Å": {"Li–Cl": 2.37, "Y–Cl": 2.73}, "neighbours": {"Li": "4 Cl at 2.37 Å [LiCl₄, with angles of 101 and 128°]", "Y": "8 Cl (4 at 2.73 and 4 at 2.85 Å) [YCl₈ triangular dodecahedron]", "Cl": "1 Li at 2.37 Å and 2 Y at 2.73 and 2.85 Å"}, "lowest_mixture_of_other_formulas": [{"formula": "YCl3", "space_group": "C2/m", "share_of_atoms": 0.667, "formation_energy_eV_per_atom": -2.627, "structure_is_from": "the Materials Project"}, {"formula": "LiCl", "space_group": "Fm-3m", "share_of_atoms": 0.333, "formation_energy_eV_per_atom": -2.071, "structure_is_from": "the Materials Project"}], "energy_above_that_mixture_meV_per_atom": 10}, "structure": {"origin_choice": 2, "cell": {"a": 6.427, "c": 13.097}, "sites": [["Li", "4a", 0, 0.25, 0.125], ["Y", "4b", 0, 0.25, 0.625], ["Cl", "16f", 0.1717, 0.034, 0.7958]], "relaxed_in": "r²SCAN", "before_relaxation": {"source": "a calculated one from the Open Quantum Materials Database", "space_group": "I4_1/a", "origin_choice": 2, "cell": {"a": 6.408, "c": 13.067}, "sites": [["Li", "4a", 0, 0.25, 0.125], ["Y", "4b", 0, 0.25, 0.625], ["Cl", "16f", 0.1735, 0.0307, 0.7938]]}}, "notes_on_the_results": {"notes": ["Through its 4 Cl, Li shares corners with 8 Y. Through its 8 Cl, Y shares edges with 4 Y, and corners with 8 Li.", "An estimate puts this formula's other structure higher. It rests on a stored DFT result in the DFT code's r²SCAN+rVV10, shifted by a fit to the scale of the DFT code's r²SCAN. Only the shift depends on a structure that a learned potential relaxed. The nearest is in space group P-1, and is estimated to lie about 10 meV per atom higher.", "The relaxed crystal is itself among the listed phases, one built by analogy with a form of LiGdCl₄.", "No moments survive from a start with parallel spins.", "The band gap is indirect, from a point near k = (0.2, 0.16, 1) to a point near k = (0, 0, 0.83). At their nearest, the two edges' k-points lie 0.26 Å⁻¹ apart. The least direct gap lies at a point near k = (0.12, 0.13, 0.92). Here k is in the reciprocal axes of the conventional cell."]}, "run_times": {"relaxation_and_ground_state": ["The learned potential PET-MAD, first guess at the structure, which DFT may not use (12 atoms): 18 s on 4 vCPUs (Intel Xeon).", "r²SCAN single point, 2 runs (12 atoms): 7 s (32 k-points, spin-polarised) and 8 s (128 k-points) on 4 vCPUs (Intel Xeon).", "r²SCAN relaxation (12 atoms, 32 k-points, 4 steps): 14 s on 4 vCPUs (Intel Xeon).", "r²SCAN single point with band energies, 6 runs (12 atoms, 32 k-points): from 10 s (bands at 23 k-points) to 19 s (bands at 51 k-points) on 4 vCPUs (Intel Xeon), summing to 80 s.", "Together these used 8.5 vCPU-minutes."]}}